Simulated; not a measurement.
{"formula": "MgB9N", "space_group": "R-3m", "property": "lattice thermal conductivity", "of": {"temperature_K": 600}, "method": {"name": "the phonons' Boltzmann equation with three-phonon, four-phonon and isotope scattering, and wave-like tunnelling between branches, on forces from r²SCAN", "program": "The DFT code, phono3py 4.13 and FourPhonon 1.3, with our own scripts for the force constants", "known_error": "In our test of r²SCAN near 300 K on 44 crystals that are bonded in three dimensions, it lay typically 13% above single crystals' measured values and 50% above polycrystals', and one in ten was off by a factor of 2."}, "notes": ["The conductivity is a mean over directions, for the perfect lattice as it is at 0 K, whether or not that survives to this temperature.", "The force constants were fitted to the forces in 64 randomly displaced supercells, with Born charges found by perturbation theory with r²SCAN.", "The strongest bonds set the cubic forces' share, which says little of a loosely held atom.", "The carriers' medians are weighted by the heat that each mode carries, and that of the free path needn't be the product of the other two. These medians follow whichever modes still carry the heat, so more scattering can raise them.", "Branches are counted from the lowest at each wavevector.", "The phonons' mesh has 225 wavevectors, and a listed mode's share of the heat is that of all its equivalent wavevectors together. The modes nearest Γ also stand for the longer waves that the mesh misses, so their shares, and those of the lowest frequencies, depend on the mesh.", "Tunnelling between branches is in the conductivity, and is left out of the shares of the heat and of the medians. Tunnelling isn't calculated again for any figure in grains, with one isotope or without four-phonon scattering.", "The grains' walls are taken to scatter every phonon.", "Wavevectors q are in the reciprocal axes of the conventional cell.", "The remaining notes are on the crystal's structure and ground state.", "The gap in r²SCAN is typically 20 to 30% too narrow, by our tests."], "caution": "Some of these results are doubtful; see the notes after them.", "values": {"conductivity_W_per_m_K": 7.0, "conductivity_by_axis_W_per_m_K": null, "isotopically_pure_conductivity_W_per_m_K": 7.8, "conductivity_in_100_nm_grains_W_per_m_K": 5.9, "lattice_thermal_diffusivity_mm2_per_s": 1.7, "isochoric_heat_capacity_MJ_per_m3_K": 4.13, "heat_carriers": {"median_free_path_nm": 4.6, "median_speed_km_per_s": 4.5, "median_lifetime_ps": 1.2, "percent_of_heat_capacity_that_carries_half_the_heat": 2.3}, "frequency_below_which_heat_is_carried_cm-1": {"50%": 295, "90%": 685}, "percent_of_heat_by_frequency_cm-1": {"0 to 100": 16, "100 to 200": 24, "200 to 300": 10, "300 to 400": 11, "400 to 500": 11, "500 to 600": 8, "600 to 700": 12, "700 to 800": 6, "over 800": 2}, "percent_of_heat_by_branch": {"1": 3, "2": 21, "3": 12, "4": 3, "5": 1, "6": 3, "7 to 66": 57}, "modes_that_carry_the_most_heat": [{"branch": 3, "at": "q = (0, 0, 1/3)", "equivalent_wavevectors": 2, "frequency_cm-1": 67, "speed_km_per_s": 12, "lifetime_ps": 33, "percent_of_heat": 11.2}, {"branch": 2, "at": "q = (1/5, 0, 0)", "equivalent_wavevectors": 6, "frequency_cm-1": 111, "speed_km_per_s": 7.1, "lifetime_ps": 8.1, "percent_of_heat": 9.9}, {"branch": 2, "at": "q = (0, 1/5, 1/3)", "equivalent_wavevectors": 6, "frequency_cm-1": 110, "speed_km_per_s": 6.4, "lifetime_ps": 4.3, "percent_of_heat": 3.7}, {"branch": 2, "at": "q = (1/5, 0, 1/3)", "equivalent_wavevectors": 6, "frequency_cm-1": 116, "speed_km_per_s": 5.8, "lifetime_ps": 4.9, "percent_of_heat": 3.4}, {"branch": 1, "at": "q = (0, 0, 1/3)", "equivalent_wavevectors": 2, "frequency_cm-1": 45, "speed_km_per_s": 7.8, "lifetime_ps": 13, "percent_of_heat": 2.0}, {"branch": 2, "at": "q = (0, 0, 1/3)", "equivalent_wavevectors": 2, "frequency_cm-1": 45, "speed_km_per_s": 7.8, "lifetime_ps": 13, "percent_of_heat": 2.0}, {"branch": 7, "at": "q = (1/5, 1/5, 1)", "equivalent_wavevectors": 12, "frequency_cm-1": 272, "speed_km_per_s": 7.7, "lifetime_ps": 0.9, "percent_of_heat": 1.3}, {"branch": 7, "at": "q = (1/5, 1/5, 2/3)", "equivalent_wavevectors": 12, "frequency_cm-1": 252, "speed_km_per_s": 7.7, "lifetime_ps": 0.75, "percent_of_heat": 1.1}], "heat_capacity_weighted_anharmonic_linewidth_percent_of_frequency": 2.0, "cubic_forces_at_classical_thermal_displacements_percent_of_harmonic": 16, "four_phonon_percent_of_heat_carrying_phonons_scattering": 10, "tunnelling_percent_of_conductivity": 17}, "structure": {"cell": {"a": 5.478, "c": 19.987}, "sites": [["Mg", "6c", 0, 0, 0.1959], ["B", "18h", 0.1059, 0.8941, 0.5361], ["B", "18h", 0.1078, 0.8922, 0.0676], ["B", "18h", 0.1562, 0.8438, 0.6827], ["N", "6c", 0, 0, 0.3004]], "relaxed_in": "r²SCAN", "starting_structure": "a measured one from the Crystallography Open Database"}, "ground_state": {"method": "r²SCAN", "program": "dft", "energy_above_hull_meV_per_atom": 0, "magnetic_order": "none"}, "notes_on_the_results": {"notes": ["The values by direction aren't settled, since the mesh of phonons is too coarse for them.", "The conductivity would be 13% higher without four-phonon scattering, and unchanged in the relaxation-time approximation.", "A separate calculation of its harmonic spectrum, by frozen waves, found no imaginary mode at its own wavevectors."]}, "run_times": {"this_property": ["Drawing of randomly displaced supercells: 2 s on 4 vCPUs (AMD EPYC).", "r²SCAN single point, 66 runs: from 4 s (66 atoms, 2×2×2 k-mesh) to 20 s (110 atoms, 6 k-points) on 16 vCPUs (AMD EPYC), summing to 10 min.", "r²SCAN single point, 2 runs (66 atoms, 6 k-points): 8 to 9 s each on 4 vCPUs (AMD EPYC).", "r²SCAN DFPT permittivity and Born charges with their ground state (22 atoms, 108 k-points, 144-point k-mesh for the field's response in a reduced basis): 63 s on 16 vCPUs (AMD EPYC).", "phono3py and FourPhonon, phonon Boltzmann transport with three-phonon scattering and randomly sampled four-phonon processes, after a fit of force constants to given forces (22 atoms, 225 three-phonon q-points): 3.1 min on 16 vCPUs (AMD EPYC).", "Together these used 3.8 vCPU-hours."]}}